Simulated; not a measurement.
{"formula": "Ni14IrPt", "space_group": "Amm2", "property": "electric field gradients and quadrupole couplings", "method": {"name": "r²SCAN", "program": "our DFT code", "known_error": "These runs use our DFT code's usual PAW data, as the ground state did."}, "notes": ["The gradients are for atoms at rest. Vzz is the tensor's principal value of largest size. A coupling is the size of eQVzz/h, for the isotope's tabulated quadrupole moment Q (Stone, IAEA, INDC(NDS)-0833, 2021). A site's number counts its element's sites in the structure's order.", "Spin–orbit coupling is left out, which can move the gradients at and beside Ir and Pt. In our tests it moved some heavy elements' by next to nothing, and Bi's in Bi₂Se₃ by over half.", "We haven't compared a gradient at Pt with measurement, so the known error doesn't cover it.", "The gradients are those of the magnetic state, whose order, uneven filling of the orbitals or slight distortion can give a site a gradient or an asymmetry that the structure's symmetry forbids. Where it makes a site's atoms differ, the largest is given. An NQR line leaves out the hyperfine field of that order, which would split it.", "The remaining notes are on the crystal's structure and ground state.", "r²SCAN can give a metal moments that are too large, or that the real one lacks, and can choose the wrong order."], "caution": "Some of these results are doubtful; see the notes after them.", "structure": {"cell": {"a": 8.174, "b": 5.098, "c": 8.643}, "sites": [["Ni", "2a", 0, 0, -0.0004], ["Ni", "2a", 0, 0, 0.5], ["Ni", "4c", 0.2427, 0, 0.1663], ["Ni", "4c", 0.2453, 0, 0.6674], ["Ni", "4d", 0, 0.2492, 0.75], ["Ni", "4e", 0.5, 0.2494, 0.5874], ["Ni", "8f", 0.242, 0.2477, 0.9199], ["Ir", "2b", 0.5, 0, 0.8387], ["Pt", "2b", 0.5, 0, 0.3384]], "relaxed_in": "r²SCAN", "starting_structure": "a calculated one from the Alexandria database"}, "values": {"sites": {"Ni1": {"Vzz_1e21_V_per_m2": 0.74, "asymmetry": 0.94, "isotope": "61Ni", "quadrupole_coupling_size_MHz": 2.91, "highest_NQR_line_MHz": 1.65}, "Ni2": {"Vzz_1e21_V_per_m2": -1.29, "asymmetry": 0.42, "isotope": "61Ni", "quadrupole_coupling_size_MHz": 5.05, "highest_NQR_line_MHz": 2.6}, "Ni3": {"Vzz_1e21_V_per_m2": -2.01, "asymmetry": 0.68, "isotope": "61Ni", "quadrupole_coupling_size_MHz": 7.89, "highest_NQR_line_MHz": 4.23}, "Ni4": {"Vzz_1e21_V_per_m2": -2.31, "asymmetry": 0.63, "isotope": "61Ni", "quadrupole_coupling_size_MHz": 9.06, "highest_NQR_line_MHz": 4.82}, "Ni5": {"Vzz_1e21_V_per_m2": 0.53, "asymmetry": 0.55, "isotope": "61Ni", "quadrupole_coupling_size_MHz": 2.06, "highest_NQR_line_MHz": 1.08}, "Ni6": {"Vzz_1e21_V_per_m2": -0.87, "asymmetry": 0.02, "isotope": "61Ni", "quadrupole_coupling_size_MHz": 3.4, "highest_NQR_line_MHz": 1.7}, "Ni7": {"Vzz_1e21_V_per_m2": -2.04, "asymmetry": 0.83, "isotope": "61Ni", "quadrupole_coupling_size_MHz": 7.99, "highest_NQR_line_MHz": 4.43}, "Ir": {"Vzz_1e21_V_per_m2": -4.75, "asymmetry": 0.8, "Vzz_axis": "along b (towards a neighbouring Pt)", "isotope": "191Ir", "quadrupole_coupling_size_MHz": 93.7, "highest_NQR_line_MHz": 51.6}, "Pt": {"Vzz_1e21_V_per_m2": -6.8, "asymmetry": 0.41}}}, "ground_state": {"method": "r²SCAN", "program": "our DFT code", "energy_above_hull_meV_per_atom": 43, "magnetic_order": "ferromagnetic"}, "notes_on_the_results": {"notes": ["At Ir, a coarser mesh of k-points changes the gradient by 12%.", "By Löwdin's projections in our DFT code, Ir's d orbitals hold 8.09 electrons, and dxy + dx²−y² − (dxz + dyz)/2 − dz² is +0.11, with z along the axis of Vzz. These counts move charge from anions to cations, so they compare only between sites with like neighbours, and to about 0.03 electron. A positive imbalance makes Vzz more positive, but uneven p orbitals, which aren't counted, often outweigh it.", "The gradient at Pt is what is left of large parts that cancel.", "The gradient at Ir is less sure than the known error says.", "The gradient at Ni1, Ni2, Ni3, Ni4, Ni5, Ni6 and Ni7 is less sure than the known error says. In our repeats of gradients over 0.3 × 10²¹ V/m² that passed our other checks, our DFT code's and VASP's sizes differed by over a quarter at 17 of 48 sites of Ni, against 4% of the sites of most other elements.", "At Ni1, Ni2, Ni3, Ni4, Ni5, Ni6, Ni7 and Pt, a coarser mesh of k-points may change the gradient by up to a quarter, or by 0.04 × 10²¹ V/m² where it is small.", "Where the asymmetry is near 1, Vzz's sign and axis say little."]}, "run_times": {"this_property": ["Our DFT code, r²SCAN single point with electric field gradients (16 atoms, 1,024 k-points, spin-polarised): 4.3 min on 16 vCPUs (Intel Xeon).", "Our DFT code, r²SCAN single point with electric field gradients on a coarser k-mesh as a check, 3 runs (16 atoms, 500 k-points, spin-polarised): 2.7 to 3.7 min each on 16 vCPUs (Intel Xeon), summing to 9.2 min.", "Our DFT code, r²SCAN search for the lowest filling of the orbitals with electric field gradients on a coarser k-mesh as a check (16 atoms, 500 k-points, spin-polarised): 5.1 min on 16 vCPUs (Intel Xeon).", "Our DFT code, r²SCAN single point (16 atoms, 1,200 k-points, spin-polarised): 9.7 min on 16 vCPUs (Intel Xeon).", "Together these used 7.5 vCPU-hours."]}}